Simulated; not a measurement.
{"formula": "Ni3Co3S8", "space_group": "R-3m", "property": "magnetic ground state among collinear orders", "method": {"name": "r²SCAN", "program": "dft", "known_error": "On metals of V to Ni other than oxides and halides in our tests, it told rightly whether a magnet has a net moment or is an antiferromagnet in 82 of 96, made strong magnets' net moments 14% too large on average, and gave moments to 13 of 22 that have no magnetic order. Its competing phases and elements may have used any of our builds. Put on one zero, their energies agreed within 0.13 meV per atom in nine of ten, but about one magnetic run in fifty ended in another state."}, "caution": "Some of these results are doubtful; see the notes after them.", "values": {"magnetic_order": "none", "kind_of_order_is_decided_in_this_method": true, "net_moment_μB_per_formula_unit": 0.0}, "structure": {"cell": {"a": 6.574, "c": 16.224}, "sites": [["Ni", "3a", 0, 0, 0], ["Ni", "6c", 0, 0, 0.3746], ["Co", "9d", 0.5, 0, 0.5], ["S", "6c", 0, 0, 0.2406], ["S", "18h", 0.1557, 0.8443, 0.0875]], "relaxed_in": "r²SCAN", "starting_structure": "a calculated one from the Alexandria database"}, "ground_state": {"method": "r²SCAN", "program": "dft", "energy_above_hull_meV_per_atom": 0}, "notes_on_the_results": {"notes": ["Learned potentials relaxed some other structures of this formula and put them higher, and DFT didn't calculate them, so one may still be lower.", "No lower state came from starting with parallel or opposed spins."]}}